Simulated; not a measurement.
{"formula": "Pd4SbP", "space_group": "Cmc2_1", "property": "Bader charges", "method": {"name": "r²SCAN, with Bader's analysis of the density", "program": "our DFT code", "known_error": "In our tests on over 100 crystals, our DFT code's and VASP's mean charges of an element differed by 0.01 e in the median, and by about 0.3 e at most, in perchlorates, where our DFT code's match a calculation with all the electrons."}, "notes": ["Sites are numbered by element in the order of the structure's list, and are given only where an element's atoms differ by 0.05 e or more.", "A Bader charge is not an oxidation state: in a salt it's usually smaller, and in an alloy it also counts how the atoms share the space.", "Our own script averages the atoms' charges, and gives any maximum of the density on a bond between two like atoms of a non-metal or metalloid to those atoms.", "Electrons between the atoms, as in an electride, count as an atom's unless the density has a maximum there.", "The values leave out spin–orbit coupling."], "values": {"mean_charges_e": {"Pd": -0.13, "Sb": 0.46, "P": 0.04}, "charges_of_unlike_sites_e": {"Pd1": 0.01, "Pd2": -0.12, "Pd3": -0.26, "Pd4": -0.14}, "mean_basin_volumes_Å3": {"Pd": 16.2, "Sb": 19.7, "P": 13.0}}, "structure": {"cell": {"a": 3.678, "b": 15.651, "c": 6.791}, "sites": [["Pd", "4a", 0, 0.0241, 0], ["Pd", "4a", 0, 0.1639, 0.4436], ["Pd", "4a", 0, 0.3418, 0.6143], ["Pd", "4a", 0, 0.4233, 0.2098], ["Sb", "4a", 0, 0.1996, 0.8398], ["P", "4a", 0, 0.442, 0.8645]], "relaxed_in": "r²SCAN", "starting_structure": "a calculated one, made by putting other elements into a structure from the Materials Project or the Crystallography Open Database and relaxing it with the learned potential PET-OMat"}, "ground_state": {"method": "r²SCAN", "program": "our DFT code", "energy_above_hull_meV_per_atom": 13, "magnetic_order": "none"}, "run_times": {"this_property": ["Our DFT code, r²SCAN single point with Bader charges (12 atoms, 480 k-points): 14 s on 16 vCPUs (AMD EPYC)."]}}